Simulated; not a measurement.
{"formula": "C6H13N3O9S2", "space_group": "P-1", "property": "effective masses", "method": {"name": "r²SCAN+rVV10 without spin–orbit coupling or phonons, as the bare bands' conductivity masses, averaged over each edge's carriers at 300 K", "program": "The DFT code and BoltzTraP2 26.3.1"}, "notes": ["A carrier's mass is the harmonic mean over directions.", "The distance to the next band is the least at one k-point, among the states within 0.1 eV of the edge.", "A density-of-states mass gives the effective density of states at 300 K, and can lie under the conductivity mass where a band isn't parabolic.", "Values are capped at 50 mₑ. A heavier mass is only rough, and the interpolation's noise can make it far too light.", "Coordinates of k are in the reciprocal axes of the conventional cell.", "The remaining notes are on the crystal's structure and ground state.", "In a crystal of molecules, the gap in r²SCAN+rVV10 was typically 35 to 45% narrower than by G₀W₀ in our tests."], "structure": {"cell": {"a": 6.844, "b": 7.374, "c": 12.459, "alpha": 89.05, "beta": 81.9, "gamma": 85.56}, "sites": [["C", "2i", 0.2026, 0.0477, 0.4095], ["C", "2i", 0.2084, 0.386, 0.4036], ["C", "2i", 0.2238, 0.2242, 0.4607], ["C", "2i", 0.2666, 0.2255, 0.5667], ["C", "2i", 0.2735, 0.5479, 0.5551], ["C", "2i", 0.2925, 0.3894, 0.6142], ["H", "2i", 0.077, 0.7242, 0.8358], ["H", "2i", 0.0915, 0.9519, 0.8638], ["H", "2i", 0.1568, 0.7787, 0.9513], ["H", "2i", 0.1639, 0.9301, 0.2817], ["H", "2i", 0.177, 0.3975, 0.3208], ["H", "2i", 0.222, 0.6617, 0.4105], ["H", "2i", 0.2656, 0.2672, 0.9156], ["H", "2i", 0.2813, 0.0984, 0.6108], ["H", "2i", 0.2911, 0.6817, 0.5853], ["H", "2i", 0.3267, 0.3959, 0.6961], ["H", "2i", 0.3052, 0.4264, 1.0056], ["H", "2i", 0.3858, 0.2068, 1.022], ["H", "2i", 0.4978, 0.3285, 0.9242], ["O", "2i", 0.013, 0.49, 0.1906], ["O", "2i", 0.0754, 0.1927, 0.8503], ["O", "2i", 0.1537, 0.0599, 0.3115], ["O", "2i", 0.1943, 0.7283, 0.2519], ["O", "2i", 0.2285, 0.6562, 0.0604], ["O", "2i", 0.231, 0.9048, 0.458], ["O", "2i", 0.3869, 0.8709, 0.699], ["O", "2i", 0.4699, 0.622, 0.8207], ["O", "2i", 0.4853, 0.9372, 0.875], ["N", "2i", 0.1515, 0.8192, 0.8709], ["N", "2i", 0.2327, 0.5408, 0.4528], ["N", "2i", 0.3614, 0.3073, 0.9664], ["S", "2i", 0.0888, 0.6684, 0.1639], ["S", "2i", 0.4047, 0.8111, 0.8082]], "relaxed_in": "r²SCAN+rVV10", "starting_structure": "a measured one from the Crystallography Open Database"}, "values": {"electron_mass_mₑ": 9.3, "electron_masses_by_direction_mₑ": {"along [1−10]": 3.3, "at 4° from [110]": "over 50", "normal to the ab plane": "over 50"}, "electron_density_of_states_mass_mₑ": 8.7, "effective_density_of_conduction_states_at_300_K_per_cm3": 6.4e+20, "conduction_bottom_at": "zone-boundary point k = (0.5, 0.5, 0.5)", "distance_to_the_next_conduction_band_eV": 0.07, "hole_mass_mₑ": "over 50", "hole_masses_by_direction_mₑ": {"at 17° from [110]": "over 50", "at 15° from [1−1−1]": "over 50", "at 24° from [1−11]": "over 50"}, "hole_density_of_states_mass_mₑ": 22, "effective_density_of_valence_states_at_300_K_per_cm3": 2.5e+21, "valence_top_at": "zone-boundary point k = (0, 0, 0.5)", "distance_to_the_next_valence_band_eV": 0.0}, "ground_state": {"method": "r²SCAN+rVV10", "program": "dft", "energy_above_hull_meV_per_atom": 120, "magnetic_order": "none"}, "notes_on_the_results": {"notes": ["The conduction band comes within 0.02 eV of its bottom at the zone-boundary point k = (0.5, 0.5, 0) too.", "Electrons, whose edge lies at the zone-boundary point k = (0.5, 0.5, 0.5): 3.30 mₑ along [1−10], 51 at 4° from [110] and 18000 normal to the ab plane, with a harmonic mean of 9.29. Their band comes within 0.02 eV of that edge at the zone-boundary point k = (0.5, 0.5, 0), where the gap counts as direct. Their density-of-states mass, with all bands and valleys, is 8.69 mₑ. At the edge's own wavevector, the next band lies 0.33 eV higher. Among the states within 0.1 eV of the edge, that vertical distance falls to about 0.07 eV.", "The valence band comes within 0.02 eV of its top at the zone-boundary point k = (0.5, 0.5, 0) too.", "Holes, whose edge lies at the zone-boundary point k = (0, 0, 0.5): 55 mₑ at 17° from [110], 93 at 15° from [1−1−1] and 220 at 24° from [1−11], with a harmonic mean of 89. Their band comes within 0.02 eV of that edge at the zone-boundary point k = (0.5, 0.5, 0), where the gap counts as direct. Their density-of-states mass, with all bands and valleys, is 21.6 mₑ. At the edge's own wavevector, the next band lies 0.08 eV lower. Among the states within 0.1 eV of the edge, that vertical distance falls to zero.", "The remaining notes are on the crystal's structure and ground state.", "Its volume ends 5% smaller than in the measured structure from which it began. The calculation leaves out thermal and zero-point expansion."], "on_the_method": {"known_error": "We have no test on crystals of molecules or on bands as narrow as its electrons' and holes', whose masses depend strongly on the functional, and whose real carriers often hop as small polarons."}}, "run_times": {"this_property": ["r²SCAN+rVV10 single point with band energies, 5 runs (66 atoms, 18 k-points): from 30 s (bands at 46 k-points) to 2.1 min (bands at 320 k-points) on 16 vCPUs (Intel Xeon), summing to 7.1 min.", "BoltzTraP2, band interpolation and Boltzmann transport (66 atoms, 10 bands, 490 irreducible k-points): 4 s on 4 vCPUs (AMD EPYC).", "Together these used 1.9 vCPU-hours."]}}